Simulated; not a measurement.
{"formula": "Tl2UGeSe4", "space_group": "P2/m", "property": "electric field gradients and quadrupole couplings", "method": {"name": "r²SCAN+rVV10", "program": "dft", "known_error": "In our tests on 74 crystals, none a known magnet or with a U, 83 quadrupole couplings lay typically 10% from the measured ones, but small ones can be far off, and in four salts with nearly degenerate d orbitals Fe's Mössbauer splittings were mostly 1.6 to 3 times too large."}, "notes": ["The gradients are for atoms at rest. Vzz is the tensor's principal value of largest size. A coupling is the size of eQVzz/h, for the isotope's tabulated quadrupole moment Q (Stone, IAEA, INDC(NDS)-0833, 2021). A site's number counts its element's sites in the structure's order.", "Spin–orbit coupling is left out, which can move the gradients at and beside Tl and U. In our tests it moved some heavy elements' by next to nothing, and Bi's in Bi₂Se₃ by over half.", "We haven't compared a gradient at Tl1 and Tl2 with measurement, so the known error doesn't cover it.", "The gradients are those of the magnetic state, whose order, uneven filling of the orbitals or slight distortion can give a site a gradient or an asymmetry that the structure's symmetry forbids. Where it makes a site's atoms differ, the largest is given. An NQR line leaves out the hyperfine field of that order, which would split it.", "The remaining notes are on the crystal's structure and ground state.", "A partly filled 5f shell has several states in r²SCAN, and a calculation can end in one that is up to 0.1 eV per atom above the lowest, with another gap and another ranking of the magnetic orders.", "The ground state's moments on uranium are the spins alone, without the orbital moments that spin–orbit coupling brings. The real moments on uranium, and their order, may be quite different, or they may vanish.", "r²SCAN puts the filled 5f levels of uranium too high and the empty ones too low, so the real gap may be much wider than r²SCAN's.", "The ground state's two gaps alone don't show whether spin–orbit coupling has inverted the bands.", "With spin–orbit coupling a gap in r²SCAN+rVV10 is usually too narrow, unless the bands are inverted, so it needn't be nearer the real one than the gap without.", "r²SCAN+rVV10 can choose the wrong magnetic order, or give one to a crystal that really has none."], "structure": {"cell": {"a": 7.151, "b": 4.177, "c": 7.892, "beta": 107.31}, "sites": [["Tl", "1a", 0, 0, 0], ["Tl", "1e", 0.5, 0.5, 0], ["U", "1f", 0, 0.5, 0.5], ["Ge", "1g", 0.5, 0, 0.5], ["Se", "2m", 0.2361, 0, 0.7046], ["Se", "2n", 0.2619, 0.5, 0.2995]], "relaxed_in": "r²SCAN+rVV10", "starting_structure": "a calculated one from the Alexandria database"}, "values": {"sites": {"Tl1": {"Vzz_1e21_V_per_m2": -6.38, "asymmetry": 0.19}, "Tl2": {"Vzz_1e21_V_per_m2": -6.14, "asymmetry": 0.06}, "U": {"Vzz_1e21_V_per_m2": null}, "Ge": {"Vzz_1e21_V_per_m2": 1.79, "asymmetry": 0.63, "Vzz_axis": "along a", "isotope": "73Ge", "quadrupole_coupling_size_MHz": 8.49, "highest_NQR_line_MHz": 1.37}, "Se1": {"Vzz_1e21_V_per_m2": 9.76, "asymmetry": 0.51}, "Se2": {"Vzz_1e21_V_per_m2": -9.88, "asymmetry": 0.07}}}, "ground_state": {"method": "r²SCAN+rVV10", "program": "dft", "energy_above_hull_meV_per_atom": 27, "magnetic_order": "antiferromagnetic"}, "notes_on_the_results": {"notes": ["In 10²¹ V/m², Vzz comes out as +14.1 (asymmetry 0.70) at U. That isn't given as a value, since the f shell may be partly filled, and this calculation can't be relied on for which of its orbitals are filled.", "By Löwdin's projections, Ge's p orbital along the axis of Vzz holds 0.58 electrons, and the two across it 0.62 each on average. These counts move charge from anions to cations, so they compare only between sites with like neighbours, and to about 0.03 electron. In our tests an imbalance of under 0.2 electron followed the gradient poorly."]}, "run_times": {"this_property": ["r²SCAN+rVV10 single point with electric field gradients (16 atoms, 100 k-points, spin-polarised): 3.0 min on 16 vCPUs (Intel Xeon).", "r²SCAN+rVV10 single point (16 atoms, 100 k-points, spin-polarised): 1.9 min on 16 vCPUs (Intel Xeon).", "Together these used 79 vCPU-minutes."]}}